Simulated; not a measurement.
{"formula": "LiCaBr3", "space_group": "P2_1/m", "property": "refractive index and optical absorption", "method": {"name": "r²SCAN+rVV10 by independent particles, moved to HSE06's gap, without excitons, local fields, phonons or spin–orbit coupling", "program": "dft", "known_error": "In our tests on 54 crystals with direct gaps over 1.2 eV, it missed the refractive index measured below the gap by 3% on average, while Abbe numbers were about a quarter too high, and absorption near the edge was often only half the measured."}, "notes": ["The onsets rest on HSE06's gap, which is too narrow in such halides, and leave out excitons, which lower a real edge and so take back part of that error. In our tests on five, that gap lay from 1.5 eV under the measured edge of absorption to 0.3 above it.", "The remaining notes are on the crystal's structure and ground state.", "The gap of a halide in r²SCAN+rVV10 is typically 25 to 35% too narrow, by our tests."], "caution": "Some of these results are doubtful; see the notes after them.", "values": {"refractive_index_at_long_wavelengths": 1.74, "electronic_permittivity": 3.02, "refractive_index_at_589_nm": 1.77, "refractive_index_at_589_nm_by_polarisation": {"at 13° from a": 1.75, "at 17° from c": 1.77, "along b": 1.78}, "birefringence_at_long_wavelengths": 0.02, "birefringence_at_589_nm": 0.022, "abbe_number": 37, "onset_of_direct_absorption_at_1_per_μm_eV": 6.27, "onset_above_band_gap_eV": 0.3, "onset_of_direct_absorption_at_10_per_μm_eV": 6.66, "direct_absorption_at_589_nm_per_μm": 0, "efficiency_of_an_ideal_solar_cell_0.5_μm_thick_by_direct_absorption_percent": 0.0}, "structure": {"cell": {"a": 6.818, "b": 4.261, "c": 9.981, "beta": 93.91}, "sites": [["Li", "2e", 0.147, 0.25, 0.4194], ["Ca", "2e", 0.3876, 0.25, 0.8286], ["Br", "2e", 0.025, 0.25, 0.6601], ["Br", "2e", 0.4849, 0.25, 0.3382], ["Br", "2e", 0.7463, 0.25, 0.0023]], "relaxed_in": "r²SCAN+rVV10", "starting_structure": "a calculated one from the Alexandria database"}, "ground_state": {"method": "r²SCAN+rVV10", "program": "dft", "energy_above_hull_meV_per_atom": 15, "magnetic_order": "none"}, "notes_on_the_results": {"notes": ["Every transition is moved up by 0.77 eV, which makes the least direct gap 5.97 eV, as in HSE06. That is also its band gap.", "The transition across r²SCAN+rVV10's least direct gap, at Γ, is forbidden or nearly so: its Kane energy 2|p|²/m is under 0.01 eV. The first transition at that point whose mean Kane energy is 1 eV or more lies 0.20 eV higher.", "Direct absorption that is under 1 per μm, but can still matter in a thick piece, begins at the least direct gap of 5.97 eV.", "Some polarisation reaches 1 per μm at 6.19 eV, and at 6.43 eV all of them do, a spread of 0.24 eV. The first polarisation lies at 7° from c and the last along b, 90° apart.", "Up to 13 eV, the mean ε₂, smoothed by 0.1 eV, has peaks of 5.4 at 8.9 eV and 3.3 at 11.3 eV.", "Spin–orbit coupling, which is left out, narrows the least direct gap by 0.13 eV, and may move the onsets by as much.", "The remaining notes are on the crystal's structure and ground state.", "Learned potentials relaxed some other structures of this formula and put them higher, and DFT didn't calculate them, so one may still be lower."]}, "run_times": {"this_property": ["HSE06 single point with band energies (10 atoms, 30 k-points, bands at 5 k-points): 7 s on 16 vCPUs (AMD EPYC).", "r²SCAN+rVV10 single point with independent-particle optics (10 atoms, 60 k-points, 30-point k-mesh for the optics, 96 bands, k·p interpolation between the k-points): 98 s on 4 vCPUs (Intel Xeon).", "r²SCAN+rVV10 single point with independent-particle optics (10 atoms, 60 k-points, 1 k-point for the optics, 39 empty bands): 42 s on 4 vCPUs (Intel Xeon).", "Together these used 11 vCPU-minutes."]}}